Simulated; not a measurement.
{"formula": "ScHfCu10", "space_group": "Pmmm", "property": "orbital make-up of the electronic states", "method": {"name": "r²SCAN, with Löwdin's projections of the states", "program": "our DFT code", "known_error": "In our tests on 61 crystals, our DFT code and VASP agreed within 0.05 eV on a centre and 1 point on a share nine times in ten, but another choice of orbitals often changes a share by 10 to 60% of itself, and typically moves a centre by 0.1 eV, or by 0.3 for an early metal's d and 0.7 for a metal's p."}, "notes": ["Our DFT code projects the states on free atoms' orbitals, made orthogonal by Löwdin's method, and our own script averages over energy, so counts and shares are approximate.", "A shell's centre is the mean energy of the middle 80% of its filled states, over all its element's atoms, and its marks are the means around their 10% and 90% points. Its count includes its share of the bonds, so a formally empty shell has one too.", "Energies are from the Fermi level, and states are counted down to −12 eV, or −17 for Sc 3d and Hf 5d. A shell may have gaps between its marks, so its centre is a mean and needn't be a level. Weight in a distant band can pull a mark far out, and the centre too.", "Densities of states are of both spins, and are converged to about 5%, except beside narrow peaks and in dips. Those at the Fermi level are averaged over about 0.1 eV, so beside a steep edge they take in its tail.", "The rest of the states lies in shells that aren't named, such as most elements' outer s, or in no orbital, as between the atoms. Most metals' empty p shells aren't projected on, so their neighbours' counts and shares take in part of that weight.", "The d shell of Sc is wide enough to take in part of the neighbours' states, so its weight in the filled states and at the Fermi level can be too high.", "These states are calculated without spin–orbit coupling, which would split Hf 5d."], "values": {"filled_shells": {"Sc 3d": {"electrons_per_atom": 1.8, "centre_eV": -2.36, "lower_mark_eV": -5.3, "upper_mark_eV": -0.2}, "Hf 5d": {"electrons_per_atom": 3.1, "centre_eV": -2.7, "lower_mark_eV": -5.7, "upper_mark_eV": -0.2}, "Cu 3d": {"electrons_per_atom": 9.7, "centre_eV": -3.32, "lower_mark_eV": -4.7, "upper_mark_eV": -2.1}}, "states_at_the_fermi_level_per_eV_per_atom": 0.66, "mean_states_per_eV_per_atom_in_ranges_from_the_fermi_level": {"−1.5 to 0 eV": 0.43, "−0.3 to 0 eV": 0.51, "0 to 0.3 eV": 0.71, "0 to 1.5 eV": 0.53}, "shares_at_the_fermi_level_percent": {"Hf 5d": 24, "Cu 3d": 23, "Sc 3d": 16, "the rest": 38}, "states_at_the_fermi_level_per_eV_per_atom_of_its_element": {"Sc 3d": 1.24, "Hf 5d": 1.86, "Cu 3d": 0.18}}, "structure": {"cell": {"a": 4.057, "b": 4.808, "c": 8.342}, "sites": [["Sc", "1a", 0, 0, 0], ["Hf", "1g", 0, 0.5, 0.5], ["Cu", "1d", 0.5, 0, 0.5], ["Cu", "1f", 0.5, 0.5, 0], ["Cu", "2q", 0, 0, 0.3338], ["Cu", "2r", 0, 0.5, 0.1671], ["Cu", "4v", 0.5, 0.2526, 0.2534]], "relaxed_in": "r²SCAN", "starting_structure": "a calculated one from the Alexandria database"}, "ground_state": {"method": "r²SCAN", "program": "our DFT code", "energy_above_hull_meV_per_atom": 68, "magnetic_order": "none"}, "notes_on_the_results": {"notes": ["Within 1.5 eV of the Fermi level the density of states, per eV and atom and averaged over about 0.1 eV, is highest (0.76) at the upper end of that range. Within 1.5 eV of the Fermi level it is lowest (0.32) at +0.90 eV."]}, "run_times": {"this_property": ["Our DFT code, r²SCAN single point with density of states (12 atoms, 360 k-points, 1,792-point k-mesh for the density of states): 90 s on 16 vCPUs (Intel Xeon)."]}}